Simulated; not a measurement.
{"title": "SiH₂(g) + Cl* → SiH₂Cl*, at a surface Ge atom next to Si on Cl-covered Si(001)-2×1", "sort": "insertion in a surface bond", "process": "epitaxy on Si from the vapour, or its doping, pretreatment or contamination", "equation": "SiH₂(g) + Cl* → SiH₂Cl*", "surface": "Cl-covered Si(001)-2×1: rows of dimers, eight to a cell. Each dangling bond bears Cl. The site is the two atoms of one dimer (Ge and Si), which each bear Cl. The step takes place at the first of those two atoms. In the equation, * marks a group on the surface.", "molecules": ["silylene"], "series": [{"series": "insertion in a surface bond, as the reaction changes (crystal: Si; face: (001)-2×1; cover of the other sites: Cl; at a surface Ge atom next to Si)", "what_changes": "the reaction", "here": "SiH₂(g) + Cl* → SiH₂Cl*"}, {"series": "insertion in a surface bond, as the site's atoms change (reaction: SiH₂(g) + Cl* → SiH₂Cl*; crystal: Si; face: (001)-2×1; cover of the other sites: Cl)", "what_changes": "the site's atoms", "here": "at a surface Ge atom next to Si"}], "method": {"slab": "The slab has 7 atomic layers, and was built at the bulk's r²SCAN+rVV10 lattice constants. Its lowest two layers are held, as is the underside's ending of H. The top's reconstruction and cover were chosen, and weren't tested against others. For this record DFT relaxed all but the 64 held atoms of the slab's 160 (GeSi₁₁₁H₃₂Cl₁₆), in a periodic cell of 15.37 by 15.37 Å at 90° (2.36 nm²) that is 27.5 Å high.", "dft": "Plane-wave PAW DFT in our DFT code, with a cutoff of 510 eV (around which the plane waves fade out), the single k-point (0.25, 0.25), Gaussian smearing of 0.02 eV and a dipole correction. Each gas is one molecule in a box, at the same cutoff. Structures were converged on r²SCAN+rVV10's own forces, to 0.03 eV/Å unless a doubt says otherwise, by our optimiser, in which a learned potential only chooses the next point. Each energy is then a single point with a search for lower electronic states, magnetic ones included. The values in HSE06-D3(BJ), rev-vdW-DF2 and RPBE are such single points on r²SCAN+rVV10's structures, and not those methods' own minima or saddles. RPBE has no dispersion term, so can put a state that dispersion binds, as it does a large adsorbed molecule, far too high.", "search": "Paths were searched with the potential PET-MAD (PET-MAD-S 1.6, learned from r²SCAN without spin), with D3(BJ) added. From 1 choice of reacting atoms it relaxed 100 poses with the bonds half made, tried to climb from 6 of them to saddles, and drove the bonds from 10 other starts, and found 7 paths, repeats included. 4 of the lowest paths were then tried in DFT. The record gives one that runs downhill from the gas if there is one, and otherwise the lowest, preferring those without side reactions. Each saddle has a negative curvature in DFT, and was followed down on both sides. A lower path, or another reaction altogether, may exist. Any barrier between the gas and the path's start wasn't searched for in DFT.", "clusters": "A value “on a cluster” is the slab's in HSE06-D3(BJ), plus the named method's less HSE06-D3(BJ)'s on H14Cl2GeSi9, which is cut from each structure around the reacting atoms, with H on its 12 cut bonds. A gas is its own cluster. Those runs are our DFT code's, all-electron and scalar-relativistic, with the functionals in x2c-TZVPPall with added diffuse functions, and with no counterpoise correction. Whatever the cluster leaves out, such as most of a molecule's binding by dispersion, stays the hybrid's. As a test of the cut, the change from r²SCAN+rVV10 to HSE06-D3(BJ) in the barrier differs by 0.03 eV between cluster and slab, or 3% of that value.", "zero_point_terms": "They are harmonic, from the vibrations of 8 atoms at and around the reacting bonds, with all the others held. Each is for r²SCAN+rVV10's own states, and needn't suit a method whose value is between others.", "warnings": "The optimiser's points go through the program's interface for dynamics, which can warn of a trajectory's energy whenever the search jumps to an unrelated structure. A real change of electronic state at a given structure shows against its single point, and is then listed as a doubt."}, "known_errors": ["This sort of step hasn't been checked against measurements. Where 17 of our saddles' energies from the gas were set against experiments, mostly for small molecules on silicon and metals, r²SCAN+rVV10 was off by 0.38 eV on average (70% of their mean size), and too low in 16. On the same structures the error was 0.30 eV (55%) in rev-vdW-DF2, 0.28 eV (51%) in RPBE.", "In 94 random steps of this kind, a second search with two to four times the tries found a path more than 0.1 eV lower, or one with no barrier, in 6, where barriers averaged 1.0 eV. Six slower ones hadn't ended, and neither search can find a mechanism that wasn't among its routes.", "On our structures, mostly of non-metals, VASP's single points repeated 133 of r²SCAN+rVV10's barriers to 0.008 eV on average (1% of their mean size), and 159 reaction energies to 0.012 eV (1%). A finer k-mesh moved such values by under 0.01 eV on average (under 1%), and by 0.17 eV at most.", "Energies are electronic ones, extrapolated to no smearing, with no zero-point, thermal or entropy terms and no spin–orbit coupling. They hold for this slab and coverage, and the slab's size wasn't varied for this case."], "doubts": ["Some of these results are doubtful; see the notes after them."], "reacting_bonds": {"site_and_mechanism": "the Si atom enters the Ge–Cl bond", "bonds_to_form": ["Si161–Ge11", "Si161–Cl159"], "bonds_to_break": ["Ge11–Cl159"]}, "outcome": "One saddle was found on the path.", "values": [{"quantity": "barrier", "definition": "The energy of the saddle less that of the path's start.", "eV": {"r²SCAN+rVV10": 0.83, "HSE06-D3(BJ)": 0.88, "rev-vdW-DF2": 0.85, "RPBE": 0.7, "ωB97M-V on a cluster": 0.96}, "agreement": "The slab's 3 methods with dispersion span 0.05 eV, or 6% of r²SCAN+rVV10's value.", "zero_point_term_to_add_eV": {"r²SCAN+rVV10": -0.02}}, {"quantity": "saddle's energy from the gas", "definition": "The energy of the saddle less that of the reactants apart. It's negative where the saddle lies below the gas's level.", "eV": {"r²SCAN+rVV10": -1.08, "HSE06-D3(BJ)": -1.09, "rev-vdW-DF2": -0.98, "RPBE": -0.4, "ωB97M-V on a cluster": -0.7}, "agreement": "The slab's 3 methods with dispersion agree on the sign, and span 0.11 eV, or 10% of r²SCAN+rVV10's value. RPBE, without dispersion, has the same sign as r²SCAN+rVV10.", "zero_point_term_to_add_eV": {"r²SCAN+rVV10": 0.14}}, {"quantity": "reverse barrier", "definition": "The energy of the saddle less that of the path's end.", "eV": {"r²SCAN+rVV10": 2.2, "HSE06-D3(BJ)": 2.21, "rev-vdW-DF2": 2.01, "RPBE": 2.19, "ωB97M-V on a cluster": 2.36}, "agreement": "The slab's 3 methods with dispersion span 0.20 eV, or 9% of r²SCAN+rVV10's value.", "zero_point_term_to_add_eV": {"r²SCAN+rVV10": -0.04}}, {"quantity": "adsorption energy", "definition": "The energy of the path's start less that of the reactants apart. It's negative where the gas binds. In that state Cl159–Si161 formed already, though none of the step's bonds has parted. Only places near the reacting sites were searched.", "eV": {"r²SCAN+rVV10": -1.92, "HSE06-D3(BJ)": -1.97, "rev-vdW-DF2": -1.83, "RPBE": -1.1, "ωB97M-V on a cluster": -1.66}, "agreement": "The slab's 3 methods with dispersion agree on the sign, and span 0.14 eV, or 7% of r²SCAN+rVV10's value. RPBE, without dispersion, has the same sign as r²SCAN+rVV10.", "zero_point_term_to_add_eV": {"r²SCAN+rVV10": 0.16}}, {"quantity": "reaction energy", "definition": "The energy of the path's end less that of the reactants apart. It's negative where the step releases energy. The product is the minimum in which this path ends, and may not be the lowest.", "eV": {"r²SCAN+rVV10": -3.29, "HSE06-D3(BJ)": -3.3, "rev-vdW-DF2": -3.0, "RPBE": -2.6, "ωB97M-V on a cluster": -3.06}, "agreement": "The slab's 3 methods with dispersion agree on the sign, and span 0.30 eV, or 9% of r²SCAN+rVV10's value. RPBE, without dispersion, has the same sign as r²SCAN+rVV10.", "zero_point_term_to_add_eV": {"r²SCAN+rVV10": 0.18}}], "rate_constants": {"about": "log₁₀ of rates in s⁻¹ over one saddle at one site, by harmonic transition-state theory. Each takes its method's energies, and r²SCAN+rVV10's quantum vibrations of the atoms that the zero-point terms cover, with those under 50 cm⁻¹ raised to that. The spread is that of the methods with dispersion. It isn't the whole error, since tunnelling, other paths, anharmonic motion and the other atoms' entropy are left out. None is given where a barrier is too low for the theory, or from a molecule that the method binds by under 3kT. They haven't been checked against measurements, and aren't rates of growth or etching.", "tables": [{"of": "From the gas over the saddle. It's for a free site and an ideal gas at 1 Torr, and holds while adsorbed molecules mostly desorb again. None is given where they would mostly fill the site.", "rates": [{"celsius": 800, "log10_per_second": {"r²SCAN+rVV10": null, "HSE06-D3(BJ)": null, "rev-vdW-DF2": null, "RPBE": 3.1, "ωB97M-V on a cluster": 4.4}}, {"celsius": 1000, "log10_per_second": {"r²SCAN+rVV10": null, "HSE06-D3(BJ)": null, "rev-vdW-DF2": null, "RPBE": 2.9, "ωB97M-V on a cluster": 4.1}}]}, {"of": "From the path's start over the saddle. The molecule can desorb instead, so this doesn't rank gases by how readily they react.", "rates": [{"celsius": 400, "log10_per_second": {"r²SCAN+rVV10": 6.8, "HSE06-D3(BJ)": 6.5, "rev-vdW-DF2": 6.7, "RPBE": 7.8, "ωB97M-V on a cluster": 5.8}, "spread_in_decades": 1.0}, {"celsius": 600, "log10_per_second": {"r²SCAN+rVV10": 8.2, "HSE06-D3(BJ)": 8.0, "rev-vdW-DF2": 8.1, "RPBE": 9.0, "ωB97M-V on a cluster": 7.5}, "spread_in_decades": 0.7}, {"celsius": 800, "log10_per_second": {"r²SCAN+rVV10": 9.1, "HSE06-D3(BJ)": 8.9, "rev-vdW-DF2": 9.1, "RPBE": 9.7, "ωB97M-V on a cluster": 8.5}, "spread_in_decades": 0.6}, {"celsius": 1000, "log10_per_second": {"r²SCAN+rVV10": 9.7, "HSE06-D3(BJ)": 9.5, "rev-vdW-DF2": 9.7, "RPBE": 10.2, "ωB97M-V on a cluster": 9.2}, "spread_in_decades": 0.5}]}, {"of": "Backwards from the path's end over the saddle.", "rates": [{"celsius": 400, "log10_per_second": {"r²SCAN+rVV10": -3.2, "HSE06-D3(BJ)": -3.2, "rev-vdW-DF2": -1.8, "RPBE": -3.1, "ωB97M-V on a cluster": -4.3}, "spread_in_decades": 2.5}, {"celsius": 600, "log10_per_second": {"r²SCAN+rVV10": 0.6, "HSE06-D3(BJ)": 0.6, "rev-vdW-DF2": 1.7, "RPBE": 0.7, "ωB97M-V on a cluster": -0.3}, "spread_in_decades": 2.0}, {"celsius": 800, "log10_per_second": {"r²SCAN+rVV10": 2.9, "HSE06-D3(BJ)": 2.9, "rev-vdW-DF2": 3.8, "RPBE": 3.0, "ωB97M-V on a cluster": 2.2}, "spread_in_decades": 1.6}, {"celsius": 1000, "log10_per_second": {"r²SCAN+rVV10": 4.6, "HSE06-D3(BJ)": 4.6, "rev-vdW-DF2": 5.3, "RPBE": 4.6, "ωB97M-V on a cluster": 4.0}, "spread_in_decades": 1.3}]}]}, "notes": ["In the potential, 3 of the 7 paths that were found reached the product with no saddle.", "The first path began above the adsorbed complex, and had its top at -0.79 eV from the reactants apart in r²SCAN+rVV10. So the potential also drove the step's bonds from that complex, and DFT tried the lowest of those paths. This record gives the second path. The first's last energy is -3.29 eV."], "states": {"about": "All of these are r²SCAN+rVV10's, unless a key names another method. An atom's number is its place in the cell, and a bonded neighbour is any atom within about 1.3 times the sum of the covalent radii, which at a saddle can be a mere contact. Energies count from the surface before the step, with any arriving gas far away. An imaginary wavenumber is from DFT's curvature along a direction that the optimiser's model gave, so its size is a lower limit. Stiff vibrations are the harmonic ones above 1300 cm⁻¹, of the atoms around the reacting bonds alone. Bader's charges are left out where their basins were doubtful, and on a slab with covalent bonds between like atoms, where their signs can mislead. Löwdin's are on another scale, and are too positive by the electrons that their orbitals miss, as their mean shows. A slab's gap and edges are those of the whole thin slab at its k-points, surface states and underside included, so they aren't the material's own. Those points omit Γ, so they can overstate even the slab's gap, and serve only to compare states. Where a molecule has no bound empty level, its LUMO is a state of its box. The dipole is the whole cell's, and is positive where its positive end is on top.", "in_order": [{"state": "the surface before the step", "is": "a minimum", "lengths_Å": {"Ge11–Cl159": 2.16}, "bonded_neighbours_Å": {"Ge11": "Cl159 2.16, Si23 2.40, Si27 2.40, Si12 2.46", "Cl159": "Ge11 2.16"}, "loewdin_charges_e": {"Ge11": 0.25, "Cl159": -0.22, "mean of all atoms": 0.04}, "gap_eV": {"r²SCAN+rVV10": 1.84, "HSE06-D3(BJ)": 2.31}, "band_edges_from_the_vacuum_eV": {"r²SCAN+rVV10": {"highest_filled": -6.41, "lowest_empty": -4.57}, "HSE06-D3(BJ)": {"highest_filled": -6.75, "lowest_empty": -4.44}}, "dipole_e_Å": -1.24}, {"state": "the arriving gas", "is": "a molecule of SiH₂", "stiff_vibrations_per_cm": [2040, 2044], "bonded_neighbours_Å": {"Si161": "H163 1.52, H162 1.52"}, "loewdin_charges_e": {"Si161": 0.29, "mean of all atoms": 0.05}, "homo_lumo_gap_eV": {"r²SCAN+rVV10": 2.58, "HSE06-D3(BJ)": 3.01}}, {"state": "the path's start", "is": "a minimum", "energy_eV": -1.92, "lengths_Å": {"Si161–Ge11": 3.23, "Si161–Cl159": 2.17, "Ge11–Cl159": 2.53}, "stiff_vibrations_per_cm": [2245, 2271], "bonded_neighbours_Å": {"Ge11": "Si23 2.37, Si27 2.37, Si12 2.61, Cl159 2.53", "Cl159": "Si161 2.17, Ge11 2.53", "Si161": "H163 1.48, H162 1.48, Cl159 2.17, Si12 2.35"}, "loewdin_charges_e": {"Ge11": 0.09, "Cl159": -0.11, "Si161": 0.6, "mean of all atoms": 0.04}, "gap_eV": {"r²SCAN+rVV10": 1.68, "HSE06-D3(BJ)": 2.1}, "dipole_e_Å": -0.93, "other_bonds_since_the_reactants": "Si12–Si161 formed"}, {"state": "the saddle", "is": "a saddle", "energy_eV": -1.08, "lengths_Å": {"Si161–Ge11": 2.91, "Si161–Cl159": 2.09, "Ge11–Cl159": 3.26}, "angles_deg": {"Cl159–Ge11–Si161": 39, "Ge11–Cl159–Si161": 61}, "imaginary_wavenumber_per_cm": 187, "stiff_vibrations_per_cm": [2228, 2263], "bonded_neighbours_Å": {"Ge11": "Si12 2.36, Si23 2.36, Si27 2.36, Si161 2.91", "Cl159": "Si161 2.09", "Si161": "H162 1.48, H163 1.48, Cl159 2.09, Si12 2.64, Ge11 2.91"}, "loewdin_charges_e": {"Ge11": 0.04, "Cl159": -0.24, "Si161": 0.58, "mean of all atoms": 0.04}, "gap_eV": {"r²SCAN+rVV10": 1.13, "HSE06-D3(BJ)": 1.51}, "dipole_e_Å": -1.08, "other_bonds_since_the_reactants": "Si12–Si161 formed"}, {"state": "the path's end", "is": "a minimum", "energy_eV": -3.29, "lengths_Å": {"Si161–Ge11": 2.39, "Si161–Cl159": 2.04, "Ge11–Cl159": 3.81}, "stiff_vibrations_per_cm": [2235, 2257], "bonded_neighbours_Å": {"Ge11": "Si161 2.39, Si23 2.41, Si27 2.41, Si12 2.47", "Cl159": "Si161 2.04", "Si161": "H162 1.48, H163 1.48, Cl159 2.04, Ge11 2.39"}, "loewdin_charges_e": {"Ge11": -0.13, "Cl159": -0.22, "Si161": 0.68, "mean of all atoms": 0.04}, "gap_eV": {"r²SCAN+rVV10": 1.85, "HSE06-D3(BJ)": 2.32}, "dipole_e_Å": -1.12}]}, "structures": {"about": "Positions in Å of the reacting groups and the atoms that hold them, with the vacuum along +z. The slab is periodic in its plane, so two bonded atoms may be printed a cell apart. The minima and saddles are r²SCAN+rVV10's.", "the path's start": "Ge11 8.59 7.69 14.69; Si12 11.15 7.69 15.16; Si23 7.72 5.70 13.73; Si27 7.72 9.67 13.73; Cl159 8.23 7.69 17.19; Si161 10.39 7.69 17.37; H162 10.67 6.47 18.15; H163 10.67 8.91 18.15", "the saddle": "Ge11 8.69 7.69 14.43; Si12 10.97 7.69 15.02; Si23 7.74 5.64 13.75; Si27 7.74 9.74 13.75; Cl159 7.43 7.69 17.44; Si161 9.51 7.69 17.22; H162 9.99 6.45 17.86; H163 9.99 8.93 17.86", "the path's end": "Ge11 8.42 7.69 15.12; Si12 10.88 7.69 14.93; Si23 7.79 5.77 13.80; Si27 7.79 9.60 13.80; Cl159 6.63 7.66 18.48; Si161 8.43 7.68 17.52; H162 9.17 6.46 17.90; H163 9.15 8.90 17.91"}, "notes_on_the_results": {"doubts": ["Another proposed path, which might be lower, came to nothing in DFT. It reacted in another way first.", "The single point of the arriving gas has a force of 0.24 eV/Å, where the run that made its structure had 0.01."]}, "run_times": ["relaxations with the learned potential PET-MAD and D3(BJ) (160 atoms): 21 s on 8 vCPUs (Intel Xeon).", "search for the step's paths with the learned potential PET-MAD and D3(BJ) (163 atoms): 3,738 s on 16 vCPUs (AMD EPYC).", "r²SCAN+rVV10 relaxation in our DFT code, with the learned potential PET-MAD choosing the steps, 2 runs (160 to 163 atoms): 72 to 129 s each on 16 vCPUs (AMD EPYC, Intel Xeon).", "r²SCAN+rVV10 single point in our DFT code, with a search for lower electronic states, 8 runs (160 to 163 atoms): 97 to 301 s each on 16 vCPUs (AMD EPYC, Intel Xeon).", "r²SCAN+rVV10 relaxation of a molecule in our DFT code, with the learned potential PET-MAD choosing the steps (3 atoms): 16 s on 8 vCPUs (AMD EPYC).", "r²SCAN+rVV10 single point of a molecule in our DFT code, with a search for lower electronic states (3 atoms): 55 s on 8 vCPUs (AMD EPYC).", "r²SCAN+rVV10 search for saddles and their ends in our DFT code, with the learned potential PET-MAD choosing the steps, 2 runs (163 atoms): 845 to 5,140 s each on 16 vCPUs (Intel Xeon).", "rev-vdW-DF2 single point of a molecule in our DFT code, with a search for lower electronic states (3 atoms): 14 s on 8 vCPUs (AMD EPYC).", "RPBE single point of a molecule in our DFT code, with a search for lower electronic states (3 atoms): 8 s on 8 vCPUs (AMD EPYC).", "HSE06-D3(BJ) single point of a molecule in our DFT code, with a search for lower electronic states (3 atoms): 20 s on 8 vCPUs (AMD EPYC).", "ωB97M-V single point of a molecule in our DFT code, with a search for lower electronic states (3 atoms): 45 s on 8 vCPUs (AMD EPYC).", "rev-vdW-DF2 single point in our DFT code, with a search for lower electronic states (160 atoms): 65 s on 16 vCPUs (AMD EPYC).", "RPBE single point in our DFT code, with a search for lower electronic states (160 atoms): 53 s on 16 vCPUs (AMD EPYC).", "HSE06-D3(BJ) single point in our DFT code, with a search for lower electronic states (160 atoms): 21 s on one H200.", "ωB97M-V single point in our DFT code, with a search for lower electronic states (160 atoms): 74 s on one H200.", "rev-vdW-DF2 single points on 3 structures in our DFT code, with a search for lower electronic states, 2 runs (163 atoms): 273 to 372 s each on 16 vCPUs (AMD EPYC, Intel Xeon).", "RPBE single points on 3 structures in our DFT code, with a search for lower electronic states, 2 runs (163 atoms): 222 to 245 s each on 16 vCPUs (AMD EPYC).", "HSE06-D3(BJ) single points on 3 structures in our DFT code, with a search for lower electronic states (163 atoms): 61 s on one H200.", "ωB97M-V single points on 3 structures in our DFT code, with a search for lower electronic states (163 atoms): 205 s on one H200.", "r²SCAN+rVV10 force constants by finite differences in our DFT code, 7 runs (160 to 163 atoms): 378 to 1,375 s each on 16 vCPUs (AMD EPYC, Intel Xeon).", "r²SCAN+rVV10 force constants by finite differences in our DFT code (3 atoms): 43 s on 8 vCPUs (AMD EPYC).", "search for paths from the adsorbed complex with the learned potential PET-MAD and D3(BJ) (163 atoms): 830 s on 8 vCPUs (AMD EPYC).", "r²SCAN+rVV10 search for a saddle in our DFT code, with the learned potential PET-MAD choosing the steps (163 atoms): 287 s on 16 vCPUs (Intel Xeon).", "HSE06-D3(BJ) single points on 3 structures in our DFT code, with a search for lower electronic states (163 atoms): 69 s on one H100.", "single points of a molecule or a capped cluster in HSE06-D3(BJ), ωB97M-V, r²SCAN+rVV10, in a triple-zeta basis, in our DFT code, 5 runs (3 to 26 atoms): 4 to 43 s each on 8 vCPUs (AMD EPYC)."]}